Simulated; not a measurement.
{"material": "AgZn on GaN(000-1)", "family": "contacts to nitride semiconductors", "design": {"semiconductor": "GaN", "face": "(000-1)", "contact": "AgZn"}, "name": "AgZn on GaN(000-1)", "semiconductor": "GaN", "semiconductor_face": "(000-1)", "contact": "AgZn", "contact_structure": "relaxed from COD 9008800", "contact_space_group": "Pm-3m", "spin": "none, so any magnetic order is left out", "terminating_element": null, "segregated_element": null, "method": "Periodic cells of alternating semiconductor and contact, each with two interfaces and its own orientation of the contact, which takes the strain. The learned potential PET-MAD chose each cell's endings and arrangement. Our DFT code then relaxed all but the semiconductor's middle in r²SCAN (with that build's own PAW datasets, at 510 eV). That build's own runs of the bulk crystals set its energies and levels against tables of the crystals' lattices, energies of formation and HSE06 band edges. Those tables and the comparison with measurements were made beforehand, with older builds of our DFT code. The potential searched the cell twice, on slabs with 6 and with 12 Å of the contact, and the first structure was kept unless the second was over 0.02 J/m² lower by that potential. A barrier joins r²SCAN's Fermi level to the bulk's HSE06 band edges through the electrostatic potential in that middle, with spin–orbit coupling in the valence edge. It is the named face's, and the interface energy is the mean of that face's and the opposite one's. The interface energy is against the bulk semiconductor and the strained contact, whose strain energy is the learned potential's, at the chemical potentials given, which are in the middle of any range that is left free, and against the pure element for any added atoms. That with no reservoir has each cell at the potentials that favour it least, of those that the two crystals allow. A relaxation has settled once its forces are under 0.12 eV/Å and the next step promises under 0.03 eV, or once they are under 0.35 eV/Å and two steps have gained under 0.03 eV.", "check_against_measurements": {"summary": "This method failed its comparison with measurements on such contacts. Against published electron barriers of 13 contacts on GaN and AlN, it was 1.16 eV off (root mean square), though studies of n-type and p-type layers differ by more than that among themselves. Within one study, the difference between two contacts was 1.00 eV off, which is worse than the 0.42 eV of predicting none. AlGaN₂, BN, most compounds and interface energies are unchecked. That comparison came before the search was made to favour stoichiometric faces, and a rerun of most of its cases was still worse than predicting none. The calculated gaps of GaN and AlN are 3.15 and 5.61 eV, against a measured 3.43 (Liu et al., MRS Proceedings) and 6.02 (Physical Review B 82, 075208, 2010). So these values are this method's, and aren't known to be a real contact's.", "properties": {}}, "notes": ["with one cell, the barrier is that of the arrangement found, and another search could give a different one", "on this polar face the barrier is rough, as the potential's slope in the semiconductor's middle is followed in a straight line to the face", "every interface is clean and at 0 K; the search lets the outer 3 to 4 Å of each crystal mix, which for a reactive metal can take up most or all of the contact, as that may be only 11 Å thick", "the search is short and can miss the lowest arrangement, and the barriers have no image lowering or band bending", "the k-mesh is shifted to leave out the zone's centre, so states at a band's very edge aren't sampled; a negative barrier means that the Fermi level lies in the band, and its size is rough", "VASP supplied the band edges' small steps from the k-mesh to the true extrema, and the spin–orbit shift", "in choosing the cells, any more or less N than a stoichiometric face has was priced at whichever end of the semiconductor's range of chemical potentials favours it least", "the search could add or remove outer atoms, so the element that meets the contact needn't be the one that usually ends this face"], "electron_barrier_eV": 1.67, "hole_barrier_eV": 1.48, "hse06_band_gap_eV": 3.15, "interface_energy_J_per_m2": 1.19, "interface_energy_with_no_reservoir_J_per_m2": 1.21, "values_are": "means over the cells", "cells_without_a_result": 0, "barrier_standard_error_eV": 0.27, "barrier_standard_error_is": "from the 0.27 eV by which such a contact's cells usually scatter", "chemical_potentials_against_the_elements_eV": {"Ga": -0.65, "N": -0.65, "Ag": -0.03, "Zn": -0.03}, "cells": [{"contact_face": "(111)", "contact_strains_percent": [-5.0, -5.0], "area_angstrom2": 61.6, "formula": "Ag24Ga63N63Zn29", "electron_barrier_eV": 1.67, "hole_barrier_eV": 1.48, "interface_energy_J_per_m2": 1.19, "rough_electron_barrier_at_the_opposite_face_eV": 0.96, "k_mesh": [4, 4, 1], "largest_force_eV_per_angstrom": 0.062, "relaxation_settled": true, "thickest_mixed_layer_angstrom": 0.0, "contact_atoms": 53, "contact_atoms_over_3.6_angstrom_from_the_semiconductors": 37, "structure_from_the_learned_potential": {"lattice_angstrom": [[6.377, 5.523, 0.0], [-7.971, 2.761, 0.0], [-3.458, -1.991, 37.628]], "species": ["Ag", "Ag", "Ag", "Zn", "Zn", "Ag", "Zn", "Ag", "Ag", "Zn", "Zn", "Zn", "Zn", "Zn", "Ag", "Ag", "Ga", "Ga", "Ga", "Ga", "Ga", "Ga", "Ga", "N", "N", "N", "N", "N", "N", "N", "Ga", "Ga", "Ga", "Ga", "Ga", "Ga", "Ga", "N", "N", "N", "N", "N", "N", "N", "Ga", "Ga", "Ga", "Ga", "Ga", "Ga", "Ga", "N", "N", "N", "N", "N", "N", "N", "Ga", "Ga", "Ga", "Ga", "Ga", "Ga", "Ga", "N", "N", "N", "N", "N", "N", "N", "Ga", "Ga", "Ga", "Ga", "Ga", "Ga", "Ga", "N", "N", "N", "N", "N", "N", "N", "Ga", "Ga", "Ga", "Ga", "Ga", "Ga", "Ga", "N", "N", "N", "N", "N", "N", "N", "Ga", "Ga", "Ga", "Ga", "Ga", "Ga", "Ga", "N", "N", "N", "N", "N", "N", "N", "Ga", "Ga", "Ga", "Ga", "Ga", "Ga", "Ga", "N", "N", "N", "N", "N", "N", "N", "Ga", "Ga", "Ga", "Ga", "Ga", "Ga", "Ga", "N", "N", "N", "N", "N", "N", "N", "Zn", "Zn", "Zn", "Zn", "Zn", "Zn", "Ag", "Ag", "Ag", "Ag", "Ag", "Zn", "Zn", "Ag", "Ag", "Ag", "Zn", "Zn", "Zn", "Zn", "Zn", "Ag", "Ag", "Ag", "Ag", "Zn", "Zn", "Zn", "Zn", "Ag", "Ag", "Ag", "Ag", "Zn", "Zn", "Zn", "Zn"], "cartesian_positions_angstrom": [[0.516, 1.479, -15.722], [-0.535, 6.372, -15.622], [-4.24, 3.21, -15.654], [4.946, 4.804, -15.374], [2.901, 3.055, -15.359], [2.338, 5.845, -15.12], [-1.456, 3.682, -15.223], [-3.252, 5.631, -13.41], [-1.356, 7.935, -13.306], [-5.557, 4.052, -13.283], [-0.3, 2.254, -13.214], [-0.673, 5.051, -13.202], [4.015, 5.617, -13.082], [1.099, 6.918, -13.065], [1.823, 3.934, -13.059], [-2.949, 2.765, -13.118], [-3.177, 5.519, -10.748], [0.01, 5.52, -10.726], [-4.77, 2.76, -10.727], [3.184, 5.503, -10.688], [-0.004, 0.005, -10.698], [-1.597, 2.743, -10.708], [1.586, 2.761, -10.698], [-1.592, 6.444, -10.069], [-6.369, 3.682, -10.07], [3.195, 3.66, -10.048], [-3.185, 3.682, -10.067], [1.596, 6.442, -10.054], [-1.593, 0.912, -10.03], [-0.014, 3.676, -10.048], [-1.594, 6.44, -8.097], [3.192, 3.672, -8.084], [1.594, 6.44, -8.083], [-6.374, 3.68, -8.092], [-3.188, 3.681, -8.092], [-1.593, 0.917, -8.072], [-0.006, 3.679, -8.084], [-7.966, 2.757, -7.467], [3.186, 5.515, -7.465], [-4.782, 2.76, -7.471], [1.591, 2.757, -7.468], [-3.184, 5.518, -7.467], [-0.002, 5.52, -7.468], [-1.599, 2.759, -7.462], [-4.781, 2.763, -5.504], [-3.186, 5.521, -5.502], [-1.596, 2.761, -5.499], [0.0, 5.522, -5.503], [0.003, -0.002, -5.501], [1.595, 2.761, -5.502], [3.187, 5.521, -5.5], [-6.377, 3.681, -4.877], [3.19, 3.679, -4.877], [-3.189, 3.681, -4.876], [-1.594, 6.441, -4.876], [-1.594, 0.917, -4.878], [-0.001, 3.68, -4.877], [1.593, 6.444, -4.878], [-6.377, 3.682, -2.917], [3.188, 3.682, -2.917], [-3.188, 3.682, -2.917], [-1.594, 6.443, -2.917], [-1.594, 0.92, -2.917], [-0.0, 3.682, -2.917], [1.594, 6.443, -2.917], [-4.783, 2.761, -2.277], [-3.188, 5.522, -2.277], [-1.594, 2.761, -2.277], [-0.0, 5.522, -2.277], [0.0, 0.0, -2.277], [1.594, 2.761, -2.277], [3.188, 5.522, -2.277], [-4.783, 2.761, -0.32], [-3.188, 5.522, -0.32], [-1.594, 2.761, -0.32], [-0.0, 5.522, -0.32], [0.0, 0.0, -0.32], [1.594, 2.761, -0.32], [3.188, 5.522, -0.32], [-6.377, 3.682, 0.32], [3.188, 3.682, 0.32], [-3.188, 3.682, 0.32], [-1.594, 6.443, 0.32], [-1.594, 0.92, 0.32], [-0.0, 3.682, 0.32], [1.594, 6.443, 0.32], [-6.377, 3.682, 2.277], [3.188, 3.682, 2.277], [-3.188, 3.682, 2.277], [-1.594, 6.443, 2.277], [-1.594, 0.92, 2.277], [-0.0, 3.682, 2.277], [1.594, 6.443, 2.277], [-4.783, 2.761, 2.917], [-3.188, 5.522, 2.917], [-1.594, 2.761, 2.917], [-0.0, 5.522, 2.917], [0.0, 0.0, 2.917], [1.594, 2.761, 2.917], [3.188, 5.522, 2.917], [-4.782, 2.764, 4.869], [-3.187, 5.524, 4.871], [-1.593, 2.764, 4.866], [0.0, 5.524, 4.87], [0.002, 0.002, 4.87], [1.595, 2.763, 4.867], [3.189, 5.524, 4.87], [-6.376, 3.686, 5.51], [3.186, 3.681, 5.507], [-3.187, 3.681, 5.509], [-1.594, 6.445, 5.508], [-1.594, 0.925, 5.504], [0.0, 3.68, 5.508], [1.594, 6.446, 5.503], [-6.373, 3.69, 7.464], [0.0, 3.679, 7.46], [3.183, 3.683, 7.461], [1.596, 6.448, 7.458], [-1.591, 0.929, 7.455], [-3.19, 3.679, 7.462], [-1.594, 6.443, 7.462], [3.195, 5.526, 8.077], [0.003, 5.517, 8.082], [-4.786, 2.766, 8.099], [-7.971, 2.768, 8.085], [-3.195, 5.52, 8.087], [-1.593, 2.767, 8.115], [1.59, 2.767, 8.123], [3.19, 5.543, 10.026], [0.034, 5.52, 10.032], [-7.972, 2.774, 10.031], [-4.791, 2.747, 10.062], [-3.197, 5.511, 10.033], [1.586, 2.77, 10.086], [-1.598, 2.776, 10.074], [-1.589, 0.927, 10.677], [1.605, 6.438, 10.648], [-1.585, 6.439, 10.586], [3.199, 3.699, 10.66], [-3.205, 3.682, 10.693], [-6.387, 3.684, 10.689], [-0.009, 3.692, 10.74], [-1.628, 0.957, 12.618], [-1.527, 6.381, 12.476], [3.224, 3.832, 12.58], [-0.056, 3.888, 12.689], [-6.443, 3.594, 12.623], [-3.306, 3.638, 12.637], [1.857, 6.257, 12.846], [-1.754, 8.006, 14.362], [-4.976, 4.861, 14.4], [-2.091, 5.005, 14.502], [-2.579, 2.082, 14.761], [0.805, 4.937, 14.891], [-5.453, 2.321, 14.692], [0.226, 2.388, 14.913], [3.551, 4.772, 15.039], [-0.642, 6.566, 16.428], [-3.92, 3.648, 16.462], [2.234, 3.03, 16.799], [-1.249, 3.915, 16.677], [5.493, 5.819, 16.853], [2.044, 6.536, 16.582], [-2.493, 2.089, 18.066], [-6.15, 3.234, 17.843], [0.756, 4.851, 18.108], [-3.082, 5.893, 17.453], [0.093, 2.339, 18.213], [-4.021, 3.919, 19.268], [3.351, 5.048, 18.348], [-0.874, 6.696, 19.192], [1.727, 6.926, 19.703], [5.448, 5.955, 19.758], [-1.42, 4.128, 19.723], [2.17, 3.055, 19.733], [-2.609, 2.138, 21.15], [-6.34, 3.35, 20.742], [0.758, 4.996, 21.11], [-3.216, 6.192, 20.174]]}, "structure_relaxed_in_r2scan": {"lattice_angstrom": [[6.377, 5.523, 0.0], [-7.971, 2.761, 0.0], [-3.474, -2.007, 37.609]], "species": ["Ag", "Ag", "Ag", "Zn", "Zn", "Ag", "Zn", "Ag", "Ag", "Zn", "Zn", "Zn", "Zn", "Zn", "Ag", "Ag", "Ga", "Ga", "Ga", "Ga", "Ga", "Ga", "Ga", "N", "N", "N", "N", "N", "N", "N", "Ga", "Ga", "Ga", "Ga", "Ga", "Ga", "Ga", "N", "N", "N", "N", "N", "N", "N", "Ga", "Ga", "Ga", "Ga", "Ga", "Ga", "Ga", "N", "N", "N", "N", "N", "N", "N", "Ga", "Ga", "Ga", "Ga", "Ga", "Ga", "Ga", "N", "N", "N", "N", "N", "N", "N", "Ga", "Ga", "Ga", "Ga", "Ga", "Ga", "Ga", "N", "N", "N", "N", "N", "N", "N", "Ga", "Ga", "Ga", "Ga", "Ga", "Ga", "Ga", "N", "N", "N", "N", "N", "N", "N", "Ga", "Ga", "Ga", "Ga", "Ga", "Ga", "Ga", "N", "N", "N", "N", "N", "N", "N", "Ga", "Ga", "Ga", "Ga", "Ga", "Ga", "Ga", "N", "N", "N", "N", "N", "N", "N", "Ga", "Ga", "Ga", "Ga", "Ga", "Ga", "Ga", "N", "N", "N", "N", "N", "N", "N", "Zn", "Zn", "Zn", "Zn", "Zn", "Zn", "Ag", "Ag", "Ag", "Ag", "Ag", "Zn", "Zn", "Ag", "Ag", "Ag", "Zn", "Zn", "Zn", "Zn", "Zn", "Ag", "Ag", "Ag", "Ag", "Zn", "Zn", "Zn", "Zn", "Ag", "Ag", "Ag", "Ag", "Zn", "Zn", "Zn", "Zn"], "cartesian_positions_angstrom": [[0.488, 1.517, -15.711], [-0.624, 6.456, -15.64], [-4.25, 3.307, -15.65], [4.805, 4.809, -15.36], [2.851, 3.105, -15.325], [2.213, 5.952, -15.088], [-1.497, 3.789, -15.178], [-3.229, 5.666, -13.44], [-1.414, 8.025, -13.346], [-5.619, 4.158, -13.263], [-0.365, 2.367, -13.19], [-0.619, 5.178, -13.244], [3.957, 5.713, -13.092], [1.038, 7.088, -13.062], [1.807, 4.009, -13.022], [-3.005, 2.844, -13.104], [-3.158, 5.492, -10.776], [0.016, 5.497, -10.754], [-4.748, 2.744, -10.722], [3.201, 5.466, -10.717], [0.016, -0.015, -10.696], [-1.589, 2.704, -10.745], [1.596, 2.748, -10.706], [-1.578, 6.426, -10.073], [-6.354, 3.666, -10.067], [3.216, 3.63, -10.049], [-3.162, 3.663, -10.059], [1.609, 6.415, -10.069], [-1.581, 0.884, -10.036], [-0.01, 3.656, -10.056], [-1.585, 6.426, -8.108], [3.204, 3.656, -8.095], [1.603, 6.423, -8.102], [-6.363, 3.668, -8.096], [-3.172, 3.667, -8.098], [-1.586, 0.901, -8.085], [0.0, 3.664, -8.098], [-7.956, 2.743, -7.468], [3.194, 5.501, -7.467], [-4.77, 2.744, -7.472], [1.6, 2.747, -7.468], [-3.172, 5.505, -7.462], [0.007, 5.507, -7.471], [-1.587, 2.742, -7.459], [-4.776, 2.752, -5.509], [-3.181, 5.513, -5.505], [-1.59, 2.752, -5.503], [0.005, 5.514, -5.51], [0.008, -0.01, -5.508], [1.598, 2.752, -5.508], [3.192, 5.512, -5.507], [-6.371, 3.673, -4.877], [3.193, 3.672, -4.876], [-3.184, 3.673, -4.875], [-1.588, 6.435, -4.875], [-1.589, 0.91, -4.877], [0.005, 3.674, -4.876], [1.599, 6.435, -4.878], [-6.377, 3.682, -2.917], [3.188, 3.682, -2.917], [-3.188, 3.682, -2.917], [-1.594, 6.443, -2.917], [-1.594, 0.92, -2.917], [0.0, 3.682, -2.917], [1.594, 6.443, -2.917], [-4.783, 2.761, -2.277], [-3.188, 5.522, -2.277], [-1.594, 2.761, -2.277], [0.0, 5.522, -2.277], [0.0, 0.0, -2.277], [1.594, 2.761, -2.277], [3.188, 5.522, -2.277], [-4.783, 2.761, -0.32], [-3.188, 5.522, -0.32], [-1.594, 2.761, -0.32], [0.0, 5.522, -0.32], [0.0, 0.0, -0.32], [1.594, 2.761, -0.32], [3.188, 5.522, -0.32], [-6.377, 3.682, 0.32], [3.188, 3.682, 0.32], [-3.188, 3.682, 0.32], [-1.594, 6.443, 0.32], [-1.594, 0.92, 0.32], [0.0, 3.682, 0.32], [1.594, 6.443, 0.32], [-6.377, 3.682, 2.277], [3.188, 3.682, 2.277], [-3.188, 3.682, 2.277], [-1.594, 6.443, 2.277], [-1.594, 0.92, 2.277], [0.0, 3.682, 2.277], [1.594, 6.443, 2.277], [-4.783, 2.761, 2.917], [-3.188, 5.522, 2.917], [-1.594, 2.761, 2.917], [0.0, 5.522, 2.917], [0.0, 0.0, 2.917], [1.594, 2.761, 2.917], [3.188, 5.522, 2.917], [-4.782, 2.765, 4.871], [-3.189, 5.524, 4.873], [-1.593, 2.764, 4.87], [0.0, 5.524, 4.873], [0.003, 0.003, 4.873], [1.595, 2.764, 4.869], [3.189, 5.524, 4.873], [-6.374, 3.688, 5.508], [3.187, 3.682, 5.508], [-3.186, 3.683, 5.506], [-1.594, 6.445, 5.505], [-1.593, 0.925, 5.5], [0.002, 3.681, 5.507], [1.595, 6.447, 5.501], [-6.371, 3.695, 7.464], [0.005, 3.68, 7.463], [3.184, 3.682, 7.466], [1.596, 6.449, 7.456], [-1.591, 0.932, 7.453], [-3.189, 3.683, 7.462], [-1.593, 6.443, 7.462], [3.197, 5.527, 8.072], [0.006, 5.519, 8.079], [-4.785, 2.767, 8.095], [-7.968, 2.77, 8.074], [-3.191, 5.522, 8.09], [-1.592, 2.771, 8.104], [1.593, 2.768, 8.133], [3.189, 5.54, 10.025], [0.034, 5.522, 10.035], [-7.971, 2.776, 10.021], [-4.793, 2.743, 10.062], [-3.192, 5.508, 10.045], [1.592, 2.768, 10.112], [-1.598, 2.777, 10.067], [-1.588, 0.931, 10.653], [1.608, 6.435, 10.646], [-1.58, 6.444, 10.585], [3.208, 3.701, 10.679], [-3.206, 3.676, 10.69], [-6.388, 3.677, 10.702], [-0.01, 3.694, 10.739], [-1.591, 0.975, 12.585], [-1.534, 6.477, 12.485], [3.313, 3.853, 12.601], [-0.136, 3.962, 12.667], [-6.461, 3.547, 12.632], [-3.355, 3.589, 12.627], [1.935, 6.269, 12.845], [-1.822, 8.057, 14.399], [-4.961, 4.867, 14.387], [-2.086, 4.971, 14.447], [-2.537, 2.051, 14.748], [0.793, 4.959, 14.845], [-5.466, 2.334, 14.667], [0.265, 2.424, 14.894], [3.493, 4.764, 15.158], [-0.653, 6.551, 16.398], [-3.91, 3.634, 16.446], [2.301, 2.939, 16.848], [-1.267, 3.907, 16.661], [5.528, 5.753, 16.915], [2.02, 6.587, 16.597], [-2.472, 2.088, 18.048], [-6.128, 3.182, 17.827], [0.76, 4.83, 18.052], [-3.049, 5.854, 17.452], [0.132, 2.31, 18.202], [-4.034, 3.924, 19.285], [3.37, 5.022, 18.306], [-0.904, 6.702, 19.178], [1.722, 6.894, 19.693], [5.406, 5.998, 19.785], [-1.394, 4.109, 19.729], [2.147, 3.125, 19.787], [-2.69, 2.159, 21.236], [-6.373, 3.38, 20.714], [0.705, 5.08, 21.259], [-3.214, 6.208, 20.166]]}}], "notes_on_the_results": {"notes": ["in the cell part of the thin contact has sheared or left its crystal's sites, and the interface energy includes what that gained"]}, "run_times": ["structure search with the learned potential PET-MAD (177 atoms): 844 s on 16 vCPUs (AMD EPYC).", "structure search with the learned potential PET-MAD (179 atoms): 1,014 s on 16 vCPUs (Intel Xeon).", "r²SCAN relaxation of a contact's cell in our DFT code (179 atoms): 186 s on 16 vCPUs (AMD EPYC).", "r²SCAN single point of a contact's cell in our DFT code (179 atoms): 327 s on 32 vCPUs (Intel Xeon).", "r²SCAN single point of the bulk semiconductor in our DFT code (4 atoms): 3 s on 16 vCPUs (AMD EPYC).", "r²SCAN single points of the bulk references in our DFT code, 3 runs (1 to 4 atoms): 4 to 14 s each on 8 vCPUs (AMD EPYC, Intel Xeon).", "r²SCAN single points of the bulk references in our DFT code, 3 runs (2 to 4 atoms): 4 to 7 s each on 16 vCPUs (AMD EPYC, Intel Xeon)."]}